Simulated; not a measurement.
{"formula": "Sr4Pd2Ag5", "space_group": "P2/m", "property": "plasma frequency and Fermi velocity", "method": {"name": "r²SCAN", "program": "The DFT code and BoltzTraP2 26.3.1", "known_error": "In our tests on 28 metals, its plasma frequencies missed the measured ones by 13% in the median and were mostly too high, most of all in the magnets Fe and FeSn, at 1.7 and 2.6 times the measured."}, "notes": ["BoltzTraP2 interpolated the bands from 1463 irreducible k-points. The sums over the Fermi surface are at 300 K, without spin–orbit coupling. The plasma frequency is Drude's, unscreened. All electrons are taken to have one mean free path λ, which isn't calculated. Correlations that make electrons heavier are left out."], "values": {"plasma_frequency_eV": 4.34, "rms_fermi_velocity_1e5_m_per_s": 7.04, "resistivity_times_mean_free_path_1e-16_ohm_m2": 19.2, "lowest_plasma_frequency_eV": 3.87, "highest_plasma_frequency_eV": 4.67, "resistivity_times_mean_free_path_along_best_axis_1e-16_ohm_m2": 16.3, "resistivity_times_mean_free_path_along_worst_axis_1e-16_ohm_m2": 26.3}, "structure": {"cell": {"a": 7.445, "b": 4.399, "c": 8.682, "beta": 91.99}, "sites": [["Sr", "2m", 0.264, 0, 0.5999], ["Sr", "2m", 0.277, 0, 0.1383], ["Pd", "2n", 0.4155, 0.5, 0.362], ["Ag", "1b", 0, 0.5, 0], ["Ag", "2n", 0.0448, 0.5, 0.3371], ["Ag", "2n", 0.3531, 0.5, 0.8752]], "relaxed_in": "r²SCAN", "starting_structure": "a calculated one from the Alexandria database"}, "ground_state": {"method": "r²SCAN", "program": "dft", "energy_above_hull_meV_per_atom": 62, "magnetic_order": "none"}, "notes_on_the_results": {"notes": ["The plasma frequency is 4.67 eV at 21° from a, 4.45 at 19° from [101] and 3.87 along b, with a root mean square of 4.34. On their own k-mesh, these sums have 0.38 states per eV and atom at the Fermi level.", "The resistivity times λ is 16.3 × 10⁻¹⁶ Ω m² at 23° from [10−1], 17.7 at 15° from [101] and 26.3 along b, with a harmonic mean of 19.2."]}, "run_times": {"this_property": ["r²SCAN single point with band energies, 8 runs (11 atoms, 168 k-points): from 14 s (bands at 84 k-points) to 37 s (bands at 731 k-points) on 16 vCPUs, summing to 3.3 min.", "BoltzTraP2, band interpolation and Boltzmann transport, 4 runs (11 atoms): from 6 s (5 bands, 84 irreducible k-points) to 20 s (6 bands, 1,463 irreducible k-points) on 4 vCPUs (Intel Xeon), summing to 43 s.", "Together these used 56 vCPU-minutes."]}}